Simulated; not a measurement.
{"formula": "FeNiRh4Al2", "space_group": "P4/mmm", "property": "surface energy and work function", "of": {"face": "(1 0 0)", "terminations": ["FeRh2Al, with NiRh2Al at 2.10 Å beneath it as cut", "NiRh2Al, with FeRh2Al at 2.10 Å beneath it as cut"]}, "method": {"name": "r²SCAN on a slab", "program": "dft", "known_error": "In our r²SCAN tests on four faces of Fe and Ni, work functions were 0.25 to 1.0 eV too low, and Fe's mean surface energy matched measurement; other magnets' are untested."}, "notes": ["The slab was started in the crystal's magnetic order, and no other was tried at the face.", "The surface stress is rough: in our test on one face of a metal, it went from 0.8 to 1.9 N/m with the mesh and the thickness.", "The moments are sizes, for each element's outermost atoms, however deep those lie. Each is within a sphere whose radius is about 0.4 of its atom's shortest bond, so a change in that bond at the face changes the value by that alone.", "The cut breaks 16.0 Rh–Al (2.57 Å), 16.0 Rh–Rh (2.97 Å), 8.0 Fe–Al (2.97 Å), 8.0 Fe–Rh (2.57 Å), 8.0 Ni–Al (2.97 Å) and 8.0 Ni–Rh (2.57 Å) bonds per nm², for the two new faces together.", "The slab's two sides differ, so its energy and stress are their means, and any pair of numbers is in the order of the terminations.", "The slab is bare and stoichiometric. A learned potential (PET-OMat) chose its cut and starting positions, from which r²SCAN relaxed it, with its middle held. A reconstruction may have been missed, and no other thickness was tried.", "The remaining notes are on the crystal's structure and ground state.", "r²SCAN can give a metal moments that are too large, or that the real one lacks, and can choose the wrong order."], "values": {"mean_surface_energy_J_per_m2": 2.22, "work_function_eV": [4.74, 4.75], "mean_tensile_surface_stress_averaged_over_directions_N_per_m": 3.2, "outer_atoms_move_out_from_slab_middle_A": [{"Fe": 0.04, "Rh": -0.08, "Al": 0.03}, {"Ni": 0.0, "Rh": -0.09, "Al": 0.03}], "moment_within_spheres_of_topmost_atoms_μB": [{"Fe": 3.45, "Rh": 0.48, "Ni": 1.11}, {"Fe": 3.4, "Rh": 0.54, "Ni": 1.13}], "their_moment_within_spheres_in_the_crystal_μB": [{"Fe": 3.44, "Rh": 0.56, "Ni": 1.06}, {"Fe": 3.44, "Rh": 0.56, "Ni": 1.06}]}, "structure": {"cell": {"a": 4.195, "c": 5.949}, "sites": [["Fe", "1a", 0, 0, 0], ["Ni", "1d", 0.5, 0.5, 0.5], ["Rh", "4i", 0, 0.5, 0.2489], ["Al", "1b", 0, 0, 0.5], ["Al", "1c", 0.5, 0.5, 0]], "relaxed_in": "r²SCAN", "starting_structure": "a calculated one from the Open Quantum Materials Database", "slab": {"atoms": 24, "thickness_A": 12.6, "surface_cell": {"a": 4.19, "b": 5.95, "gamma": 90.0}}}, "ground_state": {"method": "r²SCAN", "program": "dft", "energy_above_hull_meV_per_atom": 0, "magnetic_order": "ferromagnetic"}, "run_times": {"this_property": ["The learned potential PET-OMat, first guess at the structure, which DFT may not use (8 atoms): 16 s on 4 vCPUs (Intel Xeon).", "The learned potential PET-OMat, screening and relaxations of candidate slabs, 3 runs (at most 96 atoms): from 36 s (1 face) to 2.1 min (13 faces) on 16 vCPUs (AMD EPYC), summing to 3.3 min.", "r²SCAN relaxation in a fixed cell, 5 runs (spin-polarised, cell with vacuum): from 59 s (16 atoms, 81 k-points, 4 steps) to 8.3 min (48 atoms, 25 k-points, 5 steps) on 16 vCPUs, summing to 16 min.", "r²SCAN single point, 9 runs (spin-polarised): from 11 s (8 atoms, 1,859 k-points) to 6.5 min (24 atoms, 104 k-points, cell with vacuum) on 16 vCPUs, summing to 24 min.", "Together these used 11 vCPU-hours.", "These runs were for 5 cuts of its faces together."]}}